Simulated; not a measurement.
{"formula": "C4H6Mn2O6", "space_group": "P2_1/c", "property": "phonon spectrum", "method": {"name": "harmonic phonons by finite displacements in r²SCAN+U+rVV10", "program": "The DFT code for the forces and phonopy 4.13 for the interpolation, with our own scripts for the force constants and sums", "known_error": "In our tests of r²SCAN on magnetic insulators, mostly with a U, the highest optical frequency at Γ, without any longitudinal shift, was typically 1% from the measured one and at worst 35% (17 crystals), and the entropy, which lacks the spins' part, up to 22% too low (4)."}, "notes": ["The force constants are from frozen waves at 8 distinct wavevectors, on a superlattice that is at least 11 Å across.", "The LO–TO splitting is from Born charges and ε∞ found by perturbation theory with PBEsol+U, on the crystal as relaxed in PBEsol+U, with a U of 3.9 eV on Mn, so the longitudinal modes and the highest frequency are less sure than the rest.", "The optical frequencies at Γ are without the shift of the longitudinal modes.", "The sums over the modes are given whether or not the crystal survives to each temperature, and leave out anharmonicity, thermal expansion and the spins' part.", "An instability between the calculated wavevectors could be missed, as could a weak one to a uniform strain.", "The Debye temperature is that of a Debye spectrum with the same mean frequency, and can lie far from the usual one, which rests on the sound waves.", "The dispersion's lines are in the reciprocal axes of the conventional cell, and run from Γ up to the wave that doubles the primitive cell. A point with * is interpolated, which is least sure for the lowest branches, and can make a real mode imaginary. At ζ = 0 the longitudinal modes have their shift for that direction. Only the lowest and the highest modes are listed, and … stands for the rest.", "Wavevectors q are in the reciprocal axes of the conventional cell.", "The remaining notes are on the crystal's structure and ground state.", "In our tests on oxides of divalent Mn or Ni, the gap in r²SCAN with a U was mostly too narrow, by up to 1.8 eV.", "r²SCAN+U+rVV10 can choose the wrong magnetic order, or give one to a crystal that really has none."], "values": {"has_imaginary_modes": false, "highest_frequency_cm-1": 3796, "optical_frequencies_at_gamma_cm-1": [75, 82, 90, 93, 94, 102, 104, 110, 115, 124, 142, 143, 145, 149, 159, 171, 177, 182, 185, 185, 199, 202, 210, 226, 229, 239, 246, 254, 255, 284, 293, 294, 307, 308, 331, 333, 345, 353, 359, 381, 382, 413, 413, 480, 482, 518, 518, 547, 555, 575, 583, 605, 613, 654, 661, 667, 672, 674, 678, 728, 734, 751, 756, 798, 807, 942, 943, 964, 968, 1030, 1033, 1078, 1080, 1152, 1157, 1229, 1230, 1275, 1282, 1330, 1340, 1396, 1400, 1422, 1427, 1443, 1449, 1452, 1462, 1562, 1562, 1569, 1605, 3001, 3001, 3013, 3015, 3070, 3071, 3087, 3088, 3792, 3792, 3793, 3794], "highest_longitudinal_frequency_at_gamma_cm-1": 3796, "frequencies_at_zone_boundary_cm-1": {"q = (1/2, 0, 0)": [29, 52, 53, 81, 85, 85, 87, 95, 99, 109, 120, 122, 123, 127, 146, 147, 154, 156, 160, 171, 174, 184, 190, 208, 208, 211, 222, 230, 233, 248, 265, 276, 281, 282, 304, 306, 308, 308, 324, 340, 362, 372, 383, 396, 413, 420, 476, 478, 520, 521, 548, 553, 578, 585, 606, 613, 654, 663, 672, 673, 676, 677, 731, 734, 751, 752, 798, 808, 944, 945, 961, 967, 1030, 1033, 1078, 1080, 1152, 1157, 1228, 1230, 1275, 1282, 1330, 1340, 1402, 1421, 1422, 1443, 1444, 1451, 1452, 1462, 1563, 1568, 1577, 1588, 3001, 3001, 3013, 3015, 3070, 3070, 3087, 3088, 3792, 3792, 3794, 3795], "q = (1/2, 1/2, 0)": [49, 49, 67, 67, 94, 94, 96, 96, 100, 100, 120, 120, 131, 131, 145, 145, 147, 147, 168, 168, 186, 186, 196, 196, 208, 208, 226, 226, 250, 250, 267, 267, 284, 284, 291, 291, 316, 316, 336, 336, 357, 357, 385, 385, 422, 422, 479, 479, 519, 519, 553, 553, 581, 581, 630, 630, 658, 658, 672, 672, 678, 678, 740, 740, 751, 751, 803, 803, 944, 944, 965, 965, 1032, 1032, 1079, 1079, 1155, 1155, 1229, 1229, 1279, 1279, 1335, 1335, 1412, 1412, 1424, 1424, 1439, 1439, 1459, 1459, 1565, 1565, 1600, 1600, 3001, 3001, 3015, 3015, 3070, 3070, 3088, 3088, 3792, 3792, 3794, 3794], "q = (0, 1/2, 0)": [56, 56, 73, 73, 90, 90, 99, 99, 106, 106, 114, 114, 131, 131, 143, 143, 151, 151, 177, 177, 180, 180, 188, 188, 209, 209, 225, 225, 246, 246, 270, 270, 277, 277, 297, 297, 322, 322, 334, 334, 354, 354, 390, 390, 422, 422, 480, 480, 517, 517, 553, 553, 579, 579, 627, 627, 665, 665, 671, 671, 678, 678, 740, 740, 755, 755, 803, 803, 943, 943, 966, 966, 1032, 1032, 1079, 1079, 1156, 1156, 1229, 1229, 1279, 1279, 1335, 1335, 1398, 1398, 1428, 1428, 1440, 1440, 1459, 1459, 1565, 1565, 1616, 1616, 3001, 3001, 3015, 3015, 3070, 3070, 3088, 3088, 3792, 3792, 3794, 3794], "q = (0, 1/2, 1/2)": [62, 62, 92, 92, 94, 94, 107, 107, 112, 112, 115, 115, 119, 119, 135, 135, 152, 152, 175, 175, 183, 183, 197, 197, 210, 210, 223, 223, 246, 246, 269, 269, 298, 298, 308, 308, 313, 313, 331, 331, 338, 338, 379, 379, 432, 432, 481, 481, 517, 517, 580, 580, 590, 590, 595, 595, 658, 658, 668, 668, 714, 714, 714, 714, 752, 752, 802, 802, 943, 943, 966, 966, 1034, 1034, 1079, 1079, 1153, 1153, 1228, 1228, 1280, 1280, 1334, 1334, 1398, 1398, 1425, 1425, 1449, 1449, 1454, 1454, 1566, 1566, 1588, 1588, 3002, 3002, 3013, 3013, 3070, 3070, 3087, 3087, 3792, 3792, 3793, 3793], "q = (1/2, 0, 1/2)": [65, 65, 76, 76, 91, 91, 100, 100, 107, 107, 118, 118, 124, 124, 144, 144, 162, 162, 167, 167, 179, 179, 191, 191, 215, 215, 227, 227, 244, 244, 270, 270, 283, 283, 305, 305, 328, 328, 330, 330, 361, 361, 378, 378, 417, 417, 477, 477, 521, 521, 578, 578, 588, 588, 590, 590, 658, 658, 670, 670, 708, 708, 710, 710, 752, 752, 803, 803, 944, 944, 965, 965, 1033, 1033, 1078, 1078, 1153, 1153, 1228, 1228, 1279, 1279, 1334, 1334, 1409, 1409, 1423, 1423, 1445, 1445, 1454, 1454, 1567, 1567, 1576, 1576, 3002, 3002, 3013, 3013, 3070, 3070, 3087, 3087, 3792, 3792, 3793, 3793], "q = (0, 0, 1/2)": [67, 67, 70, 70, 89, 89, 93, 93, 110, 110, 118, 118, 126, 126, 152, 152, 153, 153, 168, 168, 171, 171, 197, 197, 211, 211, 226, 226, 243, 243, 270, 270, 288, 288, 308, 308, 326, 326, 331, 331, 363, 363, 381, 381, 413, 413, 481, 481, 519, 519, 580, 580, 586, 586, 590, 590, 658, 658, 668, 668, 707, 707, 711, 711, 752, 752, 805, 805, 942, 942, 967, 967, 1033, 1033, 1078, 1078, 1153, 1153, 1228, 1228, 1279, 1279, 1334, 1334, 1398, 1398, 1427, 1427, 1445, 1445, 1454, 1454, 1560, 1560, 1584, 1584, 3002, 3002, 3013, 3013, 3070, 3070, 3087, 3087, 3792, 3792, 3793, 3793], "q = (1/2, 1/2, 1/2)": [71, 71, 88, 88, 91, 91, 105, 105, 105, 105, 120, 120, 123, 123, 146, 146, 147, 147, 175, 175, 182, 182, 192, 192, 212, 212, 229, 229, 232, 232, 276, 276, 291, 291, 313, 313, 314, 314, 331, 331, 339, 339, 378, 378, 428, 428, 479, 479, 519, 519, 581, 581, 589, 589, 596, 596, 656, 656, 670, 670, 714, 714, 714, 714, 751, 751, 802, 802, 945, 945, 964, 964, 1034, 1034, 1079, 1079, 1153, 1153, 1228, 1228, 1279, 1279, 1334, 1334, 1408, 1408, 1421, 1421, 1448, 1448, 1454, 1454, 1573, 1573, 1577, 1577, 3002, 3002, 3013, 3013, 3070, 3070, 3087, 3087, 3792, 3792, 3793, 3793]}, "dispersion_cm-1": {"(ζ, 0, 0)": {"ζ = 0": [0, 0, 0, 76, 82, 90, 93, 94, 102, 104, 110, 115, 124, 143, 145, 146, 149, "…", 3088, 3792, 3792, 3794, 3796], "ζ = 1/4*": [19, 37, 47, 72, 79, 90, 94, 98, 102, 104, 113, 116, 123, 135, 146, "…", 3088, 3792, 3792, 3794, 3795], "ζ = 1/2": [29, 52, 53, 81, 85, 85, 87, 95, 99, 109, 120, 122, 123, 127, 146, "…", 3089, 3792, 3792, 3794, 3795]}, "(0, ζ, 0)": {"ζ = 0": [0, 0, 0, 80, 82, 90, 93, 94, 102, 104, 110, 115, 125, 142, 143, 145, 158, "…", 3087, 3088, 3792, 3793, 3793, 3794], "ζ = 1/4*": [29, 42, 60, 75, 84, 91, 94, 97, 102, 103, 114, 116, 124, 135, 141, "…", 3088, 3792, 3793, 3793, 3794], "ζ = 1/2": [56, 56, 73, 73, 90, 90, 99, 99, 106, 106, 114, 114, 131, 131, 143, 143, 151, 151, 177, 177, 180, 180, 188, 188, 209, 209, 225, 225, 246, 246, "…", 3015, 3015, 3070, 3070, 3088, 3088, 3792, 3792, 3794, 3794]}, "(0, 0, ζ)": {"ζ = 0": [0, 0, 0, 76, 82, 91, 93, 94, 102, 106, 110, 115, 124, 143, 145, 149, 159, "…", 3088, 3792, 3792, 3793, 3794], "ζ = 1/4*": [32, 38, 67, 80, 83, 92, 94, 95, 101, 103, 111, 121, 125, 142, 146, "…", 3088, 3792, 3792, 3793, 3794], "ζ = 1/2": [67, 67, 69, 69, 89, 89, 93, 93, 110, 110, 118, 118, 126, 126, 152, 152, 153, 153, 168, 168, 171, 171, 197, 197, 211, 211, 226, 226, 243, 243, "…", 3013, 3013, 3070, 3070, 3087, 3087, 3792, 3792, 3793, 3793]}}, "density_of_states": {"bin_width_cm-1": 200, "percent_of_modes": [22, 19, 10, 11, 5, 6, 6, 10, 0, 0, 0, 0, 0, 0, 0, 7, 0, 0, 4]}, "mean_frequency_cm-1": 918, "mean_frequency_by_element_cm-1": {"Mn": 184, "H": 1636, "C": 895, "O": 461}, "debye_temperature_of_the_mean_frequency_K": 1761, "widest_gap_cm-1": 1378, "branch_groups": [{"branches": 44, "range_cm-1": [0, 396], "kinetic_energy_percent": {"O": 52, "Mn": 27, "C": 15}}, {"branches": 2, "range_cm-1": [412, 432], "kinetic_energy_percent": {"O": 83}}, {"branches": 2, "range_cm-1": [476, 482], "kinetic_energy_percent": {"O": 74, "C": 15}}, {"branches": 2, "range_cm-1": [517, 521], "kinetic_energy_percent": {"O": 43, "H": 30, "C": 27}}, {"branches": 6, "range_cm-1": [547, 634], "kinetic_energy_percent": {"H": 63, "O": 19, "C": 17}}, {"branches": 10, "range_cm-1": [654, 760], "kinetic_energy_percent": {"H": 48, "O": 28, "C": 24}}, {"branches": 2, "range_cm-1": [798, 808], "kinetic_energy_percent": {"H": 53, "C": 40}}, {"branches": 2, "range_cm-1": [942, 945], "kinetic_energy_percent": {"O": 52, "C": 38}}, {"branches": 2, "range_cm-1": [961, 968], "kinetic_energy_percent": {"C": 43, "O": 42, "H": 15}}, {"branches": 2, "range_cm-1": [1030, 1034], "kinetic_energy_percent": {"C": 57, "H": 38}}, {"branches": 2, "range_cm-1": [1078, 1080], "kinetic_energy_percent": {"C": 72, "H": 26}}, {"branches": 2, "range_cm-1": [1152, 1160], "kinetic_energy_percent": {"H": 79, "C": 18}}, {"branches": 2, "range_cm-1": [1228, 1230], "kinetic_energy_percent": {"H": 70, "C": 25}}, {"branches": 2, "range_cm-1": [1275, 1282], "kinetic_energy_percent": {"H": 87, "C": 12}}, {"branches": 2, "range_cm-1": [1330, 1340], "kinetic_energy_percent": {"H": 54, "C": 39}}, {"branches": 8, "range_cm-1": [1396, 1462], "kinetic_energy_percent": {"H": 47, "C": 38, "O": 15}}, {"branches": 4, "range_cm-1": [1560, 1623], "kinetic_energy_percent": {"C": 69, "O": 28}}, {"branches": 2, "range_cm-1": [3001, 3002], "kinetic_energy_percent": {"H": 94}}, {"branches": 2, "range_cm-1": [3013, 3015], "kinetic_energy_percent": {"H": 94}}, {"branches": 2, "range_cm-1": [3070, 3071], "kinetic_energy_percent": {"H": 92}}, {"branches": 2, "range_cm-1": [3087, 3089], "kinetic_energy_percent": {"H": 91}}, {"branches": 4, "range_cm-1": [3791, 3796], "kinetic_energy_percent": {"H": 94}}], "zero_point_energy_meV_per_atom": 170.8, "vibrational_free_energy_meV_per_atom": {"50 K": 171, "100 K": 169, "200 K": 163, "298 K": 151, "600 K": 90, "1000 K": -32}, "vibrational_entropy_J_per_K_mol_atoms": {"50 K": 1.1, "100 K": 3.8, "200 K": 9.2, "298 K": 13.6, "600 K": 24.3, "1000 K": 34.2}, "isochoric_heat_capacity_J_per_K_mol_atoms": {"50 K": 2.4, "100 K": 5.6, "200 K": 9.9, "298 K": 12.7, "600 K": 17.8, "1000 K": 20.7}, "isochoric_specific_heat_at_298_K_J_per_g_K": 0.877, "mean_on_site_force_constant_N_per_m": {"Mn": 146, "H": 242, "C": 834, "O": 393}, "rms_displacement_along_one_axis_at_298_K_Å": {"Mn": 0.107, "H": 0.234, "C": 0.127, "O": 0.12}, "rms_displacement_along_one_axis_at_0_K_Å": {"Mn": 0.048, "H": 0.153, "C": 0.065, "O": 0.066}, "rms_displacement_by_axis_at_298_K_Å": {"Mn": {"a": 0.119, "b": 0.099, "c": 0.102}, "H": {"a": 0.18, "b": 0.248, "c": 0.266}, "C": {"a": 0.097, "b": 0.128, "c": 0.15}, "O": {"a": 0.115, "b": 0.114, "c": 0.131}}}, "structure": {"cell": {"a": 7.911, "b": 7.407, "c": 5.836, "beta": 92.06}, "sites": [["Mn", "4e", 0.0267, 0.1017, 0.2571], ["H", "4e", 0.194, 0.6851, 0.9247], ["H", "4e", 0.4357, 0.6917, 0.55], ["H", "4e", 0.4926, 0.5297, 0.7585], ["C", "4e", 0.3009, 0.1414, 0.9113], ["C", "4e", 0.4816, 0.0762, 0.9154], ["O", "4e", 0.0746, 0.6596, 0.9097], ["O", "4e", 0.1842, 0.0263, 0.9448], ["O", "4e", 0.2736, 0.1945, 0.3725]], "relaxed_in": "r²SCAN+U+rVV10 (U = 1.7 eV on Mn)", "starting_structure": "a measured one from the Crystallography Open Database"}, "ground_state": {"method": "r²SCAN+U+rVV10", "program": "dft", "energy_above_hull_meV_per_atom": 76, "magnetic_order": "antiferromagnetic"}, "notes_on_the_results": {"notes": ["The zone's boundary is listed only where a wave doubles the cell. The softest mode there has 51% of its kinetic energy on Mn and 42% on O, and moves the atoms mostly along c.", "The forces are those of its calculated antiferromagnetic order at 0 K."]}, "run_times": {"this_property": ["r²SCAN+U+rVV10 single point, 247 runs (spin-polarised): from 11 s (36 atoms, 32 k-points) to 48 s (72 atoms, 16 k-points) on 16 vCPUs, summing to 2.0 h.", "PBEsol+U single point, 2 runs (36 atoms, spin-polarised): 9 s (36 k-points) and 23 s (120 k-points) on 16 vCPUs (AMD EPYC).", "PBEsol+U relaxation (36 atoms, 36 k-points, spin-polarised, 10 steps): 26 s on 16 vCPUs (Intel Xeon).", "PBEsol+U single point with band energies, 4 runs (36 atoms, 120 k-points, spin-polarised): from 21 s (bands at 15 k-points) to 45 s (bands at 108 k-points) on 16 vCPUs (AMD EPYC), summing to 1.9 min.", "PBEsol+U DFPT permittivity and Born charges with their ground state (36 atoms, 36 k-points, further k-points of its own for the field's response, spin-polarised): 51 s on 16 vCPUs (AMD EPYC).", "phonopy, phonon spectrum and thermal properties from given force constants (36 atoms): 13 s on 4 vCPUs (AMD EPYC).", "phonopy, phonon density of states from given force constants (36 atoms): 5 s on 4 vCPUs (AMD EPYC).", "phonopy, phonon dispersion from given force constants (36 atoms): 2 s on 4 vCPUs (AMD EPYC).", "Together these used 32 vCPU-hours."]}}